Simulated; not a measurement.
{"material": "amorphous SiO₂/largely crystalline HfO₂ with an oxide layer of 50% Ga and 50% Ti", "family": "dipole layers between amorphous silica and largely crystalline hafnia", "design": {"dopant": "Ga", "codopant": "Ti", "share": 50}, "added_cations_1e14_per_cm2": {"Ga": 3.63, "Ti": 3.63}, "method": "Learned potentials made this structure. NEP89 quenched the two films, and PET-MAD relaxed them, and then, with every mass set to 25 u, melted the middle of the stack at 5000 K, held it at 3200 K for 4.5 ps, cooled it to 1400 K in 9 ps and then to 100 K, and relaxed it. r²SCAN at 500 eV (PAW, Γ point, dipole correction) then relaxed it for up to 12 steps, towards 0.12 eV/Å. Atoms tagged 0 stayed where the potentials put them, and those tagged 2 moved as one body. The undoped stacks' and crystalline oxides' values were calculated beforehand in the DFT code, with the same PAW files. A threshold shift is the vacuum step of a blank, which is the same stack with a layer of HfO₂, less this stack's.", "check_against_measurements": "This method missed its check: for six elements, differences between mean shifts were 0.32 V off, where 0.25 was allowed and predicting no change gives 0.44. That supports a large change's direction, and not its size. The other quantities are unchecked. No measured shift was compared for Ga. Measured with Ti alone, in other stacks: about +0.25 V for 1 nm of its oxide (Maeng et al., Applied Physics Letters 96, 082905, 2010).", "limits": "There is no silicon channel, gate metal or fixed charge, and the layer was put at the interface by hand. The potentials have no explicit long-range electrostatics. PET-MAD's energies favour large dipoles more than r²SCAN's do, so it probably exaggerates differences between layers. The slab's free faces can set its gap. The melt's height is fixed by an assumed volume for each oxide, which the added thickness mostly repeats.", "note": "This is one small glass. Its step scatters from glass to glass by 0.6 to 1.2 V, depending on the layer, so only the mean of many is a prediction. A state's shares are as the DFT code divides it among the atoms, and another division would give other shares.", "zero_of_the_shifts": "The blank only adds HfO₂ to HfO₂, which should shift nothing, yet its vacuum step lies 0.26 ± 0.05 V from that of the stack with no layer, for an unknown cause. So the zero of these shifts is unsure by about that much, and those from the blank were mostly more negative than the measured ones.", "threshold_shift_of_all_cells_V": {"mean": 0.102, "standard_error": 0.063, "cells": 127, "mean_from_the_stack_with_no_layer": 0.364}, "r2SCAN": {"vacuum_step_hafnia_less_silica_eV": -1.623, "slab_gap_eV": 2.775, "highest_filled_state_shares": {"Si": 0.01, "O": 0.95, "Hf": 0.03, "Ga": 0.0, "Ti": 0.01}, "lowest_empty_state_shares": {"Si": 0.01, "O": 0.19, "Hf": 0.01, "Ga": 0.02, "Ti": 0.77}, "threshold_shift_V": 0.095, "largest_force_left_eV_per_angstrom": 0.41, "dopants": {"Ga": {"effective_coordination_number": 4.33, "oxygen_bond_angstrom": 1.9, "share_of_its_oxygens_on_Si": 0.2, "share_of_its_oxygens_on_Hf": 0.6}, "Ti": {"effective_coordination_number": 4.18, "oxygen_bond_angstrom": 1.868, "share_of_its_oxygens_on_Si": 0.31, "share_of_its_oxygens_on_Hf": 0.5}}, "Si_O_Si_bridges": 42, "oxygens_on_one_Si": 12, "O_O_bonds": 0}, "structure_from_the_learned_potentials": {"cell_angstrom": [10.5, 10.5, 29.0], "elements": "Si O O O O O O O O O Si O Si O O Si Si Si O O O O Si O O O O O Si O O Si O O O Si Si O O O O O O O O Si O Si O O Si Si Si O Si Si Si Si O O Si O O Si O O O Si O O Si O O O Hf Hf Hf O O Hf Hf O O O O Hf O O O Hf O O Hf O O O Hf O O Hf Hf Hf O Hf O O O O Hf O Hf O O O Hf Hf O O O O Hf O Hf O Hf O O O O Hf O O O O O O O Hf O O O O Hf Hf O O O Ga Ti O Ga Ga O Ti O O O O Ti Ti O O O O O Ga", "tags": "1011111110001011000010010010010011111100010010001011111110001100110001112112111111112222111212121212212112212222211121222121221212221121112112221111111111111111111111", "positions_angstrom": [[9.08, 8.177, 13.653], [1.604, 3.578, 8.748], [8.807, 1.652, 9.935], [0.548, 2.841, 10.875], [7.48, 8.11, 14.222], [8.136, 9.628, 9.894], [5.045, 2.882, 12.54], [5.675, 4.212, 10.257], [4.165, 9.353, 10.936], [5.848, 6.997, 9.11], [1.526, 3.075, 7.215], [8.261, 9.441, 5.483], [9.746, 5.271, 14.642], [1.726, 1.472, 7.149], [9.176, 8.401, 12.059], [2.802, 8.77, 11.704], [8.939, 3.014, 6.13], [4.393, 4.19, 7.157], [9.164, 0.213, 7.606], [5.529, 4.785, 6.098], [5.03, 1.391, 10.389], [5.599, 0.946, 6.312], [9.341, 0.075, 5.989], [2.479, 9.832, 12.885], [7.541, 5.536, 7.668], [2.897, 3.779, 6.551], [3.699, 2.395, 19.848], [0.413, 10.182, 5.727], [8.28, 0.438, 8.927], [2.58, 7.329, 12.445], [4.138, 5.215, 8.389], [7.196, 8.347, 6.116], [1.702, 5.192, 11.006], [6.667, 8.254, 11.718], [0.211, 0.204, 10.182], [10.103, 1.526, 10.932], [1.467, 9.953, 9.534], [7.824, 1.263, 15.003], [1.435, 9.415, 7.967], [3.192, 10.084, 6.079], [8.231, 4.339, 5.426], [9.939, 1.426, 12.551], [5.116, 2.912, 7.852], [6.744, 0.899, 8.642], [8.285, 7.029, 9.946], [7.1, 5.345, 6.108], [7.702, 2.66, 7.153], [7.386, 6.855, 8.612], [2.644, 0.558, 9.716], [7.171, 6.848, 5.428], [1.776, 3.714, 10.326], [5.014, 5.645, 9.682], [4.835, 2.929, 10.922], [9.68, 6.741, 14.008], [4.198, 0.101, 9.854], [8.062, 8.363, 10.886], [6.141, 8.605, 13.22], [1.708, 10.411, 6.711], [7.702, 8.119, 7.645], [9.097, 1.572, 5.338], [1.896, 4.771, 16.143], [3.329, 4.861, 13.12], [4.488, 10.1, 8.308], [6.295, 1.896, 7.45], [1.737, 8.676, 10.475], [2.286, 2.23, 12.929], [5.653, 8.899, 6.133], [4.717, 10.113, 6.699], [10.487, 3.394, 6.64], [3.284, 3.248, 10.614], [2.918, 5.837, 11.899], [4.133, 6.196, 10.883], [4.754, 6.022, 23.662], [4.044, 1.198, 14.645], [7.761, 3.006, 16.137], [6.193, 9.525, 22.135], [0.575, 2.44, 13.893], [6.785, 4.172, 17.763], [1.584, 4.107, 17.669], [7.672, 0.908, 19.515], [10.25, 9.28, 18.497], [1.214, 9.486, 19.986], [6.436, 2.623, 19.925], [9.265, 7.318, 19.148], [2.313, 6.024, 23.611], [0.943, 2.524, 22.13], [10.005, 9.524, 23.662], [5.078, 0.775, 21.844], [6.667, 5.914, 19.866], [9.507, 0.38, 15.698], [8.84, 9.764, 19.773], [10.327, 7.774, 21.847], [2.354, 7.723, 19.487], [5.079, 7.773, 21.848], [4.236, 4.361, 18.301], [10.329, 4.275, 21.846], [4.968, 2.398, 18.067], [2.313, 2.525, 23.603], [9.987, 2.522, 15.952], [8.859, 4.273, 23.239], [6.196, 2.524, 22.14], [7.806, 4.138, 19.564], [10.005, 6.024, 23.662], [5.521, 5.956, 18.098], [3.574, 9.517, 19.105], [5.078, 4.273, 21.848], [2.354, 0.772, 21.648], [6.018, 0.655, 18.313], [0.944, 6.025, 22.136], [2.313, 9.528, 23.608], [3.606, 4.272, 23.236], [7.564, 2.527, 23.618], [7.606, 4.27, 21.655], [8.904, 9.48, 16.989], [2.591, 4.144, 19.514], [10.333, 2.631, 18.151], [7.606, 0.779, 21.655], [1.188, 2.601, 19.794], [7.605, 7.774, 21.654], [4.754, 9.523, 23.659], [3.607, 0.772, 23.234], [9.431, 4.577, 18.314], [6.193, 6.023, 22.138], [1.521, 5.918, 19.991], [3.608, 7.772, 23.237], [7.563, 9.527, 23.608], [6.401, 9.519, 20.127], [2.356, 4.276, 21.649], [3.364, 1.343, 17.629], [8.858, 7.773, 23.238], [10.007, 2.523, 23.659], [10.327, 0.773, 21.844], [9.713, 9.408, 14.416], [0.347, 5.451, 15.944], [4.754, 2.521, 23.662], [6.151, 9.625, 16.115], [0.939, 7.673, 17.932], [2.46, 0.814, 19.314], [7.564, 6.025, 23.61], [8.444, 1.721, 17.659], [4.026, 6.873, 18.969], [2.356, 7.774, 21.653], [0.943, 9.524, 22.134], [8.859, 0.774, 23.238], [3.011, 5.931, 16.019], [8.346, 4.626, 15.151], [10.435, 4.275, 13.612], [5.9, 0.698, 14.97], [9.903, 6.333, 17.693], [5.819, 2.362, 16.118], [7.697, 8.071, 19.776], [3.986, 7.31, 15.207], [8.598, 6.857, 16.682], [3.602, 3.068, 13.699], [5.619, 6.868, 16.239], [3.164, 8.938, 15.514], [4.943, 7.652, 13.686], [0.553, 0.656, 18.05], [7.076, 8.143, 16.28], [2.698, 10.403, 14.584], [1.026, 0.688, 15.036], [5.987, 10.173, 13.439], [9.057, 2.498, 19.842], [2.191, 3.52, 15.162], [6.537, 8.003, 18.212], [5.317, 9.467, 18.597]]}, "structure_after_r2SCAN": {"cell_angstrom": [10.5, 10.5, 29.0], "elements": "Si O O O O O O O O O Si O Si O O Si Si Si O O O O Si O O O O O Si O O Si O O O Si Si O O O O O O O O Si O Si O O Si Si Si O Si Si Si Si O O Si O O Si O O O Si O O Si O O O Hf Hf Hf O O Hf Hf O O O O Hf O O O Hf O O Hf O O O Hf O O Hf Hf Hf O Hf O O O O Hf O Hf O O O Hf Hf O O O O Hf O Hf O Hf O O O O Hf O O O O O O O Hf O O O O Hf Hf O O O Ga Ti O Ga Ga O Ti O O O O Ti Ti O O O O O Ga", "tags": "1011111110001011000010010010010011111100010010001011111110001100110001112112111111112222111212121212212112212222211121222121221212221121112112221111111111111111111111", "positions_angstrom": [[9.194, 8.225, 13.422], [1.604, 3.578, 8.748], [8.868, 1.599, 9.976], [0.693, 2.679, 10.994], [7.586, 8.313, 14.006], [8.118, 9.6, 9.784], [5.221, 2.906, 12.464], [5.735, 4.222, 10.21], [4.234, 9.284, 10.896], [5.848, 6.997, 9.11], [1.526, 3.075, 7.215], [8.261, 9.441, 5.483], [9.79, 5.338, 14.325], [1.726, 1.472, 7.149], [9.259, 8.561, 11.859], [2.868, 8.694, 11.646], [8.939, 3.014, 6.13], [4.393, 4.19, 7.157], [9.164, 0.213, 7.606], [5.529, 4.785, 6.098], [5.066, 1.35, 10.388], [5.599, 0.946, 6.312], [9.341, 0.075, 5.989], [2.504, 9.837, 12.731], [7.541, 5.536, 7.668], [2.897, 3.779, 6.551], [3.841, 2.722, 19.476], [0.413, 10.182, 5.727], [8.28, 0.438, 8.927], [2.63, 7.285, 12.467], [4.138, 5.215, 8.389], [7.196, 8.347, 6.116], [1.769, 5.071, 11.086], [6.731, 8.201, 11.552], [0.243, 0.083, 10.256], [10.142, 1.406, 10.987], [1.498, 9.877, 9.545], [7.709, 1.404, 14.78], [1.435, 9.415, 7.967], [3.192, 10.084, 6.079], [8.231, 4.339, 5.426], [9.941, 1.337, 12.628], [5.116, 2.912, 7.852], [6.744, 0.899, 8.642], [8.362, 6.986, 9.886], [7.1, 5.345, 6.108], [7.702, 2.66, 7.153], [7.386, 6.855, 8.612], [2.655, 0.498, 9.765], [7.171, 6.848, 5.428], [1.848, 3.63, 10.328], [5.037, 5.637, 9.657], [4.92, 2.911, 10.86], [9.661, 6.731, 13.581], [4.222, 0.068, 9.856], [8.125, 8.347, 10.755], [6.214, 8.704, 12.989], [1.708, 10.411, 6.711], [7.702, 8.119, 7.645], [9.097, 1.572, 5.338], [1.911, 4.948, 15.851], [3.56, 4.892, 13.114], [4.488, 10.1, 8.308], [6.295, 1.896, 7.45], [1.813, 8.558, 10.413], [2.595, 2.29, 12.844], [5.653, 8.899, 6.133], [4.717, 10.113, 6.699], [10.487, 3.394, 6.64], [3.38, 3.22, 10.515], [2.999, 5.79, 11.906], [4.136, 6.2, 10.836], [4.93, 6.341, 23.288], [4.147, 1.172, 14.508], [7.717, 3.217, 15.79], [6.369, 9.844, 21.762], [0.817, 2.617, 13.653], [6.852, 4.484, 17.433], [1.627, 4.361, 17.38], [7.816, 1.235, 19.168], [10.44, 9.679, 18.079], [1.394, 9.794, 19.618], [6.571, 2.911, 19.606], [9.395, 7.68, 18.777], [2.489, 6.343, 23.237], [1.119, 2.844, 21.756], [10.181, 9.843, 23.288], [5.254, 1.094, 21.47], [6.806, 6.139, 19.557], [9.564, 0.56, 14.974], [9.026, 10.108, 19.368], [10.503, 8.094, 21.474], [2.504, 8.036, 19.126], [5.256, 8.092, 21.475], [4.291, 4.642, 17.886], [10.505, 4.594, 21.472], [5.064, 2.721, 17.724], [2.489, 2.844, 23.23], [9.991, 2.609, 15.533], [9.035, 4.592, 22.865], [6.372, 2.843, 21.767], [7.962, 4.38, 19.187], [10.181, 6.343, 23.288], [5.631, 6.169, 17.866], [3.773, 9.775, 18.685], [5.255, 4.592, 21.474], [2.53, 1.091, 21.275], [6.232, 1.036, 17.873], [1.12, 6.344, 21.762], [2.489, 9.847, 23.235], [3.782, 4.591, 22.863], [7.74, 2.846, 23.244], [7.783, 4.589, 21.281], [9.182, 10.094, 16.613], [2.717, 4.49, 19.178], [10.462, 2.937, 17.875], [7.782, 1.099, 21.281], [1.346, 2.958, 19.5], [7.782, 8.093, 21.28], [4.93, 9.842, 23.286], [3.783, 1.092, 22.86], [9.586, 4.96, 18.029], [6.369, 6.342, 21.764], [1.59, 6.249, 19.624], [3.784, 8.092, 22.864], [7.739, 9.847, 23.235], [6.544, 9.876, 19.69], [2.532, 4.595, 21.276], [3.533, 1.582, 17.282], [9.034, 8.093, 22.864], [10.183, 2.842, 23.285], [10.503, 1.093, 21.47], [10.008, 9.307, 14.196], [0.38, 5.609, 15.592], [4.93, 2.841, 23.289], [6.062, 9.739, 15.987], [1.057, 7.993, 17.548], [2.628, 1.107, 18.972], [7.74, 6.344, 23.237], [8.454, 2.38, 17.485], [4.117, 7.023, 18.782], [2.532, 8.093, 21.28], [1.12, 9.843, 21.76], [9.035, 1.093, 22.865], [3.005, 6.104, 15.739], [8.367, 4.81, 14.846], [10.502, 4.342, 13.312], [5.946, 0.724, 14.738], [10.035, 6.686, 17.4], [5.712, 2.826, 15.683], [7.848, 8.468, 19.413], [3.96, 7.414, 14.909], [8.687, 7.227, 16.329], [3.891, 3.089, 13.71], [5.67, 6.952, 15.948], [3.171, 9.01, 15.353], [5.023, 7.78, 13.494], [0.794, 1.051, 17.833], [7.075, 8.15, 15.979], [2.741, 10.458, 14.406], [1.142, 0.831, 14.798], [6.077, 10.268, 13.164], [9.269, 2.787, 19.61], [2.221, 3.628, 14.974], [6.692, 8.182, 17.886], [5.492, 9.833, 17.998]]}, "run_times": ["melt and quench of 2 cells with the learned potential PET-MAD, 64 runs (166 atoms): 3,446 to 5,649 s each on 4 vCPUs (AMD EPYC).", "r²SCAN relaxation, 128 runs (166 atoms): 92 to 744 s each on 16 vCPUs (AMD EPYC, Intel Xeon).", "HSE06 single point, 4 runs (166 atoms): 446 to 1,304 s each on 16 vCPUs (AMD EPYC, Intel Xeon)."]}